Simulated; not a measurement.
{"formula": "CaB12H12", "space_group": "C2/c", "property": "lattice thermal conductivity", "of": {"temperature_K": 600}, "method": {"name": "the phonons' Boltzmann equation with three-phonon, four-phonon and isotope scattering, and wave-like tunnelling between branches, on forces from r²SCAN", "program": "The DFT code, phono3py 4.13 and FourPhonon 1.3, with our own scripts for the force constants", "known_error": "In our tests near 300 K, some in PBEsol, crystals that were too anharmonic for this method or had imaginary modes came out at 0.3 to 4 times the measured value."}, "notes": ["An element's sites are numbered in the order in which the structure lists them.", "Wavevectors q are in the reciprocal axes of the conventional cell. After ≡ comes the shortest equivalent one.", "The remaining notes are on the crystal's structure and ground state.", "The gap in r²SCAN is typically 20 to 30% too narrow, by our tests."], "caution": "Some of these results are doubtful; see the notes after them.", "values": {"conductivity_W_per_m_K": null}, "structure": {"cell": {"a": 6.923, "b": 12.484, "c": 10.692, "beta": 90.61}, "sites": [["Ca", "4e", 0, 0.1703, 0.25], ["B", "8f", 0.0371, 0.163, 0.9066], ["B", "8f", 0.083, 0.0486, 0.8133], ["B", "8f", 0.0837, 0.2783, 0.8137], ["B", "8f", 0.1558, 0.2337, 0.6639], ["B", "8f", 0.1586, 0.0917, 0.6622], ["B", "8f", 0.2306, 0.163, 0.7995], ["H", "8f", 0.0679, 0.1628, 0.0167], ["H", "8f", 0.1055, 0.3378, 0.1625], ["H", "8f", 0.1448, 0.3599, 0.8573], ["H", "8f", 0.1481, 0.0309, 0.3612], ["H", "8f", 0.2297, 0.4575, 0.3987], ["H", "8f", 0.2347, 0.2155, 0.3988]], "relaxed_in": "r²SCAN", "starting_structure": "a calculated one from the Materials Project"}, "ground_state": {"method": "r²SCAN", "program": "dft", "energy_above_hull_meV_per_atom": 0, "magnetic_order": "none"}, "notes_on_the_results": {"notes": ["The conductivity isn't settled, since the calculation gives its phonons a mean width of 10.7% of their frequencies, which is too wide for the method, whose limit is 8%. That width may be the method's error, since the crystal has stiff bonds, with phonons up to 2646 cm⁻¹, and where such bonds swing, as in a molecular ion, this method can overstate four-phonon scattering. Without four-phonon scattering, whose calculated rates are unsure once they are so high, the mean width would be 4.6%. The fitted force constants give no imaginary phonon.", "The solution itself came to 1.02 W/(m K), as a mean over directions. That and the figures below may be far off, and count as no values. In our tests, crystals that were too anharmonic mostly came out at 0.4 to 0.9 times their measured conductivities, but CuI at 4 times. The force constants were fitted to the forces in 70 randomly displaced supercells, with Born charges found by perturbation theory with r²SCAN.", "By direction, the solution came to 1.06 W/(m K) along a, 1.06 along b and 0.93 along c.", "The heat capacity is 2.94 MJ/(m³ K). In displacements as large as classical thermal motion's, the cubic forces are 21% of the harmonic ones. The strongest bonds set that figure, which says little of a loosely held atom. Over all the modes, most of which carry little heat, the phonons' widths are on average 10.7% of their frequencies, and would be 4.6% without four-phonon scattering. Four-phonon collisions make 18% of the scattering of those that carry the heat.", "Half of the heat is carried by phonons below 58 cm⁻¹, and nine tenths below 159, in a spectrum that reaches 2646 and whose widest gap runs from 1141 to 2523. Half is carried by free paths of over 2.4 nm, in modes that hold 0.41% of the heat capacity. Half is carried by phonons that are faster than 2.7 km/s, and half by those that live longer than 0.86 ps. These medians follow whichever modes still carry the heat, so more scattering can raise them.", "By frequency, in steps of 25 cm⁻¹ from zero, the shares of the heat are 10, 33, 24, 11, 10, 1, 2, 3 and 3%, with 2% above 225. By branch, counted from the lowest at each wavevector, the first 6 carry 18, 28, 6, 8, 4 and 8%, and the other 144 together 28%.", "These are the 8 modes with the largest shares of the heat on this mesh of 90 wavevectors, each with its number of equivalent wavevectors, its frequency, speed and lifetime, and their joint share: branch 2 at q = (0, 0, 1/3), ×2, 36 cm⁻¹, 3.2 km/s, 3.8 ps, 8.6%; branch 2 at q = (0, 1/3, 0), ×2, 24 cm⁻¹, 2.8 km/s, 6.5 ps, 8.5%; branch 1 at q = (0, 0, 1/3), ×2, 26 cm⁻¹, 2.3 km/s, 5.9 ps, 7.1%; branch 2 at q = (1/5, 0, 0), ×2, 34 cm⁻¹, 3.4 km/s, 2.4 ps, 5.2%; branch 6 at q = (1/5, 0, −1/3), ×2, 74 cm⁻¹, 4.0 km/s, 1.4 ps, 3.6%; branch 4 at q = (1/5, 0, 0), ×2, 58 cm⁻¹, 3.3 km/s, 1.4 ps, 2.8%; branch 7 at q = (0, 1/3, 0), ×2, 81 cm⁻¹, 4.5 km/s, 1.1 ps, 2.6%; branch 6 at q = (0, 1/3, 1/3), ×4, 70 cm⁻¹, 2.9 km/s, 1.2 ps, 2.3%. The modes nearest Γ also stand for the longer waves that the mesh misses, so their shares, and those of the lowest frequencies, depend on the mesh. The four-phonon rates are sampled at random, so the lifetime and share of a mode that is scattered mostly that way can be far off.", "It would be 14% higher without four-phonon scattering, the same with one isotope of each element, and the same by relaxation times, which treat every collision as resisting the flow. Tunnelling between modes gives 81% of it, or 0.82 W/(m K), which is left out of the shares of the heat above. Our own correction for the longest sound waves, which phono3py's mesh samples poorly, gives 4% of the conductivity. In grains of 100 nm, whose walls scatter every phonon, it is 1.01 W/(m K), or 99% as much. That includes 0.82 W/(m K) of tunnelling, which was calculated again with the walls' scattering added to the modes' widths. Of the heat in those grains, tunnelling aside, half is carried below 64 cm⁻¹ and nine tenths below 163, and the lowest three branches carry 50%. With tunnelling, the conductivity within such a grain is 1.05 W/(m K) along a, 1.05 along b and 0.91 along c. Tunnelling isn't calculated again for the mean values without four-phonon scattering and with one isotope of each element, but is held at 0.82 W/(m K).", "By the fitted force constants, the lowest optical mode at Γ is 53 cm⁻¹, with 61% of its kinetic energy on B (18% on B5 and 15% on B2), 23% on Ca and 16% on H; and the lowest mode of the waves that double the cell, at the zone-boundary point q = (1, 0, 0) ≡ (0, 1, 0), is 33 cm⁻¹, moving the atoms mostly along a, with 68% of its kinetic energy on B (13% on B2 and 12% on B5) and 26% on Ca. Under 40 cm⁻¹ the fit can be off by tens of cm⁻¹, and can hide a weak instability. A mode can be low because its atoms are heavy, so these shares needn't show which atom is held most loosely.", "At 600 K its phonons are strongly damped. Heat then also shifts their frequencies, which is left out, and can change the value by a third or more. The widths and the four-phonon share may be too high, and the conductivity too low, since the crystal has stiff bonds, with phonons up to 2646 cm⁻¹, and where such bonds swing, as in a molecular ion, this method can overstate four-phonon scattering. Hydrogen's zero-point motion is large, and its effect on the force constants is left out. In our test, r²SCAN gave LiH 1.5 times its measured conductivity, and NaH 3 times a pressed pellet's.", "In its harmonic spectrum, by frozen waves, a mode at Γ or on the zone's boundary is too soft, beside the calculation's noise, to be sure of its frequency or that it's real."]}, "run_times": {"this_property": ["Drawing of randomly displaced supercells: 10 s on 4 vCPUs (AMD EPYC).", "r²SCAN single point, 74 runs: from 9 s (150 atoms, 6 k-points) to 44 s (250 atoms, 12 k-points) on 16 vCPUs (AMD EPYC), summing to 24 min.", "r²SCAN DFPT permittivity and Born charges with their ground state (50 atoms, 24 k-points, further k-points of its own for the field's response): 22 s on 16 vCPUs (AMD EPYC).", "phono3py and FourPhonon, phonon Boltzmann transport with three-phonon scattering and randomly sampled four-phonon processes, after a fit of force constants to given forces (50 atoms, 90 three-phonon q-points): 29 min on 16 vCPUs (AMD EPYC).", "Together these used 14 vCPU-hours."]}}